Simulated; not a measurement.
{"material": "amorphous Hf₅₃Mg₄₇ oxide", "family": "amorphous high-κ oxides", "design": {"base": "Hf", "second": "Mg", "second_percent": 47, "third": null, "third_percent": 0, "fourth": null, "fourth_percent": 0, "nitrogen": 0}, "nominal_atomic_percent": {"Hf": 20.95, "Mg": 18.58, "O": 60.47}, "method": "The learned potential PET-MAD-S 1.6 cooled 6 melts of about 100 atoms (starting temperature 3900 to 4500 K) at 88 to 890 K/ps, with its pressure corrected to DFT's, to 45% of their starting temperature, and then to 300 K in a few ps. r²SCAN+rVV10 then relaxed each glass's atoms and volume at 0 K. Springs kept the hot anions from pairing. So fast a quench leaves more disorder than a real glass has, and the composition may really crystallise or unmix. VASP then calculated the cells in r²SCAN+rVV10 at one k-point, without spin. A cell counts as relaxed if no force is over 0.15 eV/Å. A learned potential proposes how the ions follow a strain or a field, and directions in which it slides are pinned. That can leave one cell's modulus a fifth too high. The moduli are Voigt's averages, an upper bound. Neighbours are counted within 1.32 times the cation's usual distance to its three nearest anions, and their means are over the cations. The mean bond length averages each kind of bond's median. The formation energy is from the elements' crystals and molecules, whose runs had their own cutoff and k-meshes, with no correction. The electrons' responses are plain r²SCAN's. The spectrum is of independent electrons on a finer mesh, with the empty bands raised by HSE06's shift. Tauc's line is fitted where α is 30,000 to 200,000 per cm, and no gap is given where it ends well below the cells' lowest transitions. The index is at 633 nm, from ε∞ in a finite field, with that spectrum's dispersion.", "check_against_measurements": {"summary": "Against measurements on dense films and bulk glasses of oxides and oxynitrides, this method's mean error, and its root-mean-square error in a change, were: density 1% low and 5% (45 cases); Young's modulus 18% low and 21% (29 cases); index 1% high and 3% (34 cases); dielectric constant κ 3% low and 37% (76 cases); Tauc gap 13% low and 23% (31 cases, and 1 with no value). Over amorphous materials of all sorts, they were 1% high and 2% for 50 bond lengths, and 1% high and 13% for 53 coordination numbers. No formation energy or thermal conductivity was compared.", "properties": {"density": {"bar": "met", "least_change_taken_as_resolved": "12%"}, "Young's modulus": {"bar": "missed, with an error in a change of 21% (23% among films), against a bar of 11% and 64% for predicting no change", "least_change_taken_as_resolved": "26%"}, "refractive index": {"bar": "missed, with an error in a change of 4.1% among films, against a bar of 3.5% and 19% for predicting no change", "least_change_taken_as_resolved": "7%"}, "dielectric constant κ": {"bar": "missed, with an error in a change of 37% (45% among films), against a bar of 15% and 90% for predicting no change", "least_change_taken_as_resolved": "57%"}, "Tauc gap": {"bar": "missed, with an error in a change of 23%, against a bar of 9% and 39% for predicting no change", "least_change_taken_as_resolved": "26%"}, "mean bond length": {"bar": "missed, with an error in a change of 2.7% among films, against a bar of 2% and 22% for predicting no change", "least_change_taken_as_resolved": "4%"}, "mean coordination number": {"bar": "missed, with an error in a change of 13% (15% among films), against a bar of 10% and 69% for predicting no change", "least_change_taken_as_resolved": "17%"}}}, "density_g_per_cm3": {"mean": 7.266, "standard_error": 0.044, "cells": 6}, "youngs_modulus_gpa": {"mean": 148.233, "standard_error": 6.266, "cells": 6}, "refractive_index": {"mean": 1.943, "standard_error": 0.005, "cells": 4}, "static_dielectric_constant": {"mean": 16.427, "standard_error": 0.476, "cells": 4}, "tauc_gap_ev": {"mean": 5.528, "standard_error": 0.045, "cells": 4}, "mean_coordination": {"mean": 5.718, "standard_error": 0.026, "cells": 6}, "mean_bond_length_angstrom": {"mean": 2.078, "standard_error": 0.003, "cells": 6}, "formation_energy_ev_per_atom": {"mean": -3.419, "standard_error": 0.005, "cells": 6}, "reuss_lower_bound_on_youngs_modulus_gpa": 137.476, "neighbours": {"Hf": {"O": {"number": 6.246, "median_distance_angstrom": 2.101}}, "Mg": {"O": {"number": 5.125, "median_distance_angstrom": 2.045}}, "O": {"Hf": {"number": 2.162, "median_distance_angstrom": 2.101}, "Mg": {"number": 1.577, "median_distance_angstrom": 2.045}}}, "spectrum": {"note": "Near and below the gap it includes the defect states that so fast a quench leaves.", "photon_energy_ev": [4.5, 5.0, 5.5, 6.0, 6.5, 7.0, 7.5, 8.0, 8.5], "epsilon_2": [0.0, 0.001, 0.031, 0.247, 0.872, 1.927, 3.226, 4.137, 4.69]}, "notes_on_the_results": {"remarks": ["2 of the 6 melts showed Bragg peaks at first, and ended amorphous only when cooled again, faster.", "HSE06's highest filled and lowest empty levels at Γ, which may be a defect's, lie 5.49, 5.03, 4.64, 5.50 eV apart in the cells. It puts the six levels on each side of the gap 1.10 eV further apart, on average, than r²SCAN does.", "Tauc's line is fitted to the cells' mean r²SCAN spectrum of independent electrons, raised by that much, where α is 30,000 to 200,000 cm⁻¹. α first reaches 10,000 cm⁻¹ at 5.70 eV and 100,000 cm⁻¹ at 6.45 eV.", "The cells' own indices are 1.957, 1.943, 1.937, 1.934, and those cells' mean density is 7.236 g/cm³."]}, "run_times": ["melt and quench on the learned potential PET-MAD-S 1.6 (with VASP's single points, to correct its pressure), 6 runs (99 to 101 atoms): 4,007 to 9,960 s each on 4 vCPUs (AMD EPYC, Intel Xeon).", "r²SCAN+rVV10 relaxation in VASP, 6 runs (99 to 101 atoms): 254 to 667 s each on 16 vCPUs (AMD EPYC, Intel Xeon).", "r²SCAN response to a field in VASP, 4 runs (99 to 101 atoms): 971 to 1,670 s each on 16 vCPUs (AMD EPYC).", "r²SCAN+rVV10 force constants in VASP, 4 runs (99 to 101 atoms): 650 to 1,097 s each on 16 vCPUs (AMD EPYC, Intel Xeon).", "r²SCAN+rVV10 elastic constants in VASP, 6 runs (99 to 101 atoms): 753 to 2,089 s each on 16 vCPUs (AMD EPYC, Intel Xeon).", "HSE06 levels in VASP, 4 runs (99 to 101 atoms): 145 to 218 s each on 16 vCPUs (AMD EPYC, Intel Xeon).", "r²SCAN optical spectrum in VASP, 4 runs (99 to 101 atoms): 439 to 863 s each on 16 vCPUs (AMD EPYC, Intel Xeon)."]}